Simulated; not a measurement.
{"formula": "ZnSO4", "space_group": "Pnma", "property": "point defect", "of": {"defect": "N on O's site", "site": ["O", "4c", 0.353, 0.25, 0.453]}, "method": {"name": "HSE06 supercell at one k-point, with the atoms held where r²SCAN left them after a search in PBEsol, and corrected for its size", "program": "VASP 6.6.1, with our DFT code for the band gap and the permittivities, and pydefect 0.10.1 for the correction"}, "notes": ["Each charge's spin was chosen at a k-point that splits degenerate levels, and in PBEsol unless another came close there, so a higher one may be the true one. Only the nearest neighbours are listed, so longer bonds may be left out.", "The remaining notes are on the crystal's structure and ground state.", "The gap in r²SCAN is typically 20 to 30% too narrow, by our tests."], "caution": "Some of these results are doubtful; see the notes after them.", "values": {"host_band_gap_eV": 6.23, "stable_charges": [1, 0, -1], "transition_levels": [{"charges": "+1/0", "above_valence_band_eV": 0.8, "below_conduction_band_eV": 5.43}, {"charges": "0/-1", "above_valence_band_eV": 2.22, "below_conduction_band_eV": 4.01}]}, "structure": {"cell": {"a": 8.615, "b": 6.678, "c": 4.763}, "sites": [["Zn", "4a", 0, 0, 0], ["S", "4c", 0.1785, 0.25, 0.4709], ["O", "4c", 0.1261, 0.25, 0.7676], ["O", "4c", 0.353, 0.25, 0.453], ["O", "8d", 0.125, 0.0663, 0.3331]], "relaxed_in": "r²SCAN", "starting_structure": "a measured one from the Crystallography Open Database"}, "ground_state": {"method": "r²SCAN", "program": "our DFT code", "energy_above_hull_meV_per_atom": 0, "magnetic_order": "none"}, "notes_on_the_results": {"notes": ["By its imaginary polar vibration the perfect crystal would distort at 0 K, and these numbers are for the undistorted form.", "Charges from +1 to −1 were calculated, in a supercell of 96 atoms whose images lie 10.9 Å apart. There, at one mean-value k-point, away from Γ, VASP relaxed twelve defect structures with PBEsol, and then, with r²SCAN, the best at each charge that the defect held. A relaxation stops, often at its first step in the second functional, once it is predicted to gain under 4 meV more in the first or 8 meV in the second, and that gain is counted. One that runs out of steps may have up to 50 meV left. The size correction (after Kumagai and Oba) uses a static permittivity taken as 9 to 59 by axis. In our DFT code's perturbation theory with r²SCAN a polar vibration is imaginary, at 43i cm⁻¹, so the crystal has no static permittivity of its own, and that vibration is taken as real and very soft. Of three sites it is on the one that is lowest at a charge of −1, by 0.03 and 0.49 eV in PBEsol. Its other charges were started only there, and on another site its levels may differ.", "VASP then ran HSE06 on three of the defect's structures and on the perfect cell, with the atoms held. Those are the states that were stable in r²SCAN or might become so, and the hybrid hasn't tested any other charge. The valence-band top is the perfect cell's highest level, moved by r²SCAN's step from its k-point to the true top, and the gap of 6.2 eV is HSE06's by our DFT code.", "As the Fermi level rises through the gap, the defect's charge goes from +1 to 0, then −1. (+1/0) lies 0.80 eV above the valence-band top and 5.43 eV below the conduction-band bottom. (0/−1) lies 2.22 eV above the valence-band top and 4.01 eV below the conduction-band bottom.", "Counting from the valence-band top, the study from r²SCAN's energies, in the same gap, has (+1/0) at 1.18 eV; (0/−1) at 2.28 eV.", "At a charge of −1, it has 1 S at 1.49 Å and 2 Zn at 1.96 Å, where O had 1 S at 1.51 Å and 2 Zn at 2.11 Å. At a charge of 0, with one unpaired electron and 77% of the atoms' spin on one N, it has 1 S at 1.59 Å and 2 Zn at 2.04 Å, where O had 1 S at 1.51 Å and 2 Zn at 2.11 Å. At a charge of +1, with two unpaired electrons and 62% of the atoms' spin on one N, it has 1 S at 1.63 Å and 2 Zn at 2.13 Å, where O had 1 S at 1.51 Å and 2 Zn at 2.11 Å.", "At a charge of +1, HSE06 leaves a force of 1.4 eV/Å, net of any in the perfect cell, on an atom, so that state might gain up to some tenths of an eV by relaxing.", "HSE06 often makes so wide a gap too narrow, by a few tenths of an eV or, in the widest, by over 2 eV, so levels may lie further from one edge or both than is given, and one just inside the true gap may be missed.", "Another form of this crystal is 2 meV per atom lower, so this one may be unstable to a distortion that this supercell can't hold."], "on_the_method": {"known_error": "Only two deep acceptors' levels were checked, which were 0.06 and 0.13 eV deeper than measured."}}, "run_times": {"this_property": ["Our DFT code, r²SCAN single point (24 atoms, 36 k-points): 9 s on 4 vCPUs (Intel Xeon 6975P-C).", "Our DFT code, HSE06 single point (24 atoms, 24 k-points): 26 s on 16 vCPUs (AMD EPYC).", "Our DFT code, r²SCAN single point with band energies (24 atoms, 90 k-points, bands at 4 k-points): 14 s on 4 vCPUs (Intel Xeon).", "Our DFT code, r²SCAN DFPT Γ-point phonons, permittivity and Born charges with their ground state (24 atoms, 36 k-points, further k-points of its own for the field's response): 46 s on 16 vCPUs (AMD EPYC).", "pydefect, finite-size charge corrections, 13 runs: 2 to 3 s each on 4 vCPUs (AMD EPYC), summing to 37 s.", "Its runs, timed or not, include those on the perfect crystal, and the semilocal search for the defect's structures."]}}